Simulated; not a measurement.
{"title": "A matched pair for the selective deposition of Si: Si₂H₆, with no inhibitor, on H-terminated Si(110) and on SiO₂", "precursor": "Si₂H₆ [disilane]", "series": ["Selective deposition: Si₂H₆ [disilane], with no inhibitor, on two surfaces. The first is each member in turn, and the second is amorphous SiO₂ with 4.1 OH per nm²", "Selective deposition: each precursor, with no inhibitor, on two surfaces. The first is Si(110), with one H on each top Si atom, and the second is amorphous SiO₂ with 4.1 OH per nm²"], "method": "Plane-wave PAW DFT, on periodic slabs. Learned potentials quenched any glass and proposed the poses and paths, and r²SCAN+rVV10 refined the lowest, so it gives the structures, bond lengths and charges. The other functionals' energies are single points on those structures, with hybrids only where the slab has a gap. A lower pose or path may exist, and only a few sorts of first reaction were searched.", "known_errors": "Such calculations failed our test of whether they predict a measured selectivity. A kinetic rule, which we fixed beforehand, turned their energies into a call of growth on one surface, on the other, or with no selectivity. It was right for 22 of 50 published cases (44%), where always saying “no selectivity” is right for 25. Of the 25 selective cases it got 6 and had 3 backwards, and it called 9 of the other 25 selective. Where all the functionals agreed it was right for 19 of 38. On 24 further cases it got 11, as does that same guess. This tests the slabs, the energies and that rule together, and says nothing of any one energy's accuracy. The simpler comparisons of rates that are given here weren't tested themselves, and neither they nor the methods' agreement should be read as a forecast of whether or where a film grows. Each surface is one small, ideal patch, which is taken to stay as it is. A rate is that of the most reactive site that was found, however scarce, so a face with few such sites can seem as reactive as one with many. Steps, grain boundaries, dirt, later reactions, the precursor's decomposition in the gas and the growth of nuclei are left out, so a ratio of first steps' rates isn't a film's selectivity. This method's transition states missed our check against measurements: r²SCAN+rVV10 put 18 of 19, mostly of small molecules on silicon and metals, lower against the gas than experiments do, and was off by 0.38 eV on average (76% of their mean size, or 3.7 decades in a rate at 250 °C), and rev-vdW-DF2 by 0.30 eV (59%). A second check judged r²SCAN+rVV10's mean errors by pass marks that we fixed beforehand. Its measurements are mostly of small molecules, and its desorptions mostly of weakly bound ones, near 200 K. The 55 free-energy barriers to desorption from metals were 22% off, mostly too high, which passes, but is no better than guessing one value for all (rev-vdW-DF2 was 30% off, mostly too low, and misses). Without Au and Ag r²SCAN+rVV10's error is 32%, which would miss. The 31 on bare oxides and graphite were 18% off, which passes (rev-vdW-DF2 was 29% off, and misses). The 20 prefactors of desorption were 1.5 decades off, mostly too high, which only just passes, but is no better than guessing one value for all. The 16 free-energy barriers to a first reaction on metals were 26% off, mostly too low, which misses (rev-vdW-DF2 was 26% off, mostly too low, and misses). The 14 free-energy barriers to a layer's decomposition on metals were 51% off, mostly too high, which misses, and is no better than guessing one value for all (rev-vdW-DF2 was 50% off, and misses). The worst was four times too high, in a perfect layer that left its fragments no free site, and 3 more layers gave no value. The 10 chances that a precursor reacts at a collision were 4.2 decades off, too high in 8, which misses, and is no better than guessing one value for all (rev-vdW-DF2 was 4.0 decades off, too high in 8, and misses). About half of those references are our estimates from the dose that saturates a face, whereas the calculation is for its best site. The 12 chances that H₂ or CH₄ reacts at a collision with a metal were 1.6 decades off, too high in 12, which passes (rev-vdW-DF2 was 1.0 decades off, too high in 10, and passes). The 43 full layers' densities were 27% off, which misses. On metals the outcome was right for 42 of 43 molecules that react on heating, and 18 of 27 that leave whole, which misses. Another 5 of its slowest cases hadn't ended. No rate was checked for a precursor of Mo, Ru or Hf, on a native oxide, or for any precursor on a layer. The SiO₂ slab isn't in its lowest form. The values here count from the slab as it was prepared, unless they say otherwise.", "definitions": "Energies are electronic ones, in eV, with no zero-point term. A binding energy, a top and a reaction energy count from the surface and the molecule apart, and are negative where they lie lower. A reaction's top is its highest saddle, or what stands in for one, and its products may lie higher still. Its barrier is that top above the whole molecule's bound state, as it's given. No barrier was searched between that state and the gas or a path's start, so the desorption barrier is taken as the binding's size. A reaction's values are those of the site where its path was followed, and its product may lie lower at another. A table of the fastest reaction's rates takes each method's own fastest at each temperature. A star marks what is bound to the surface, and ·H a molecule or ligand that has taken up a hydrogen.", "rates": {"about": "Rates are by transition-state theory, from each named method's energies on r²SCAN+rVV10's structures, with a value for each temperature. The spread is the range of the methods' logarithms. rev-vdW-DF2 and optB88-vdW are close kin, so their agreement shows little. Gases are ideal, with their translation, rigid rotation, symmetry number and spin. Calculated vibrations are r²SCAN+rVV10's harmonic ones, of the whole molecule and of the surface's light atoms that it engages. A small imaginary one counts as real, and any under 50 cm⁻¹ is raised to that. Estimated vibrations come from a rule of ours, which turns a gas's rigid motions into soft vibrations and is fitted to calculated ones, so their prefactors are only typical ones. On 919 calculated states, most of them outside that fit, it misses the free energy's thermal part by 12% on average (about 13-fold in a rate at 280 °C), and by far more with bulky ligands, so it's shifted to match a like calculated state where there is one. Every site is taken to cover 0.2 nm², to match the calculated one, to ignore its neighbours and to trap each molecule that strikes it while it's empty. Desorption follows from that by detailed balance. “At once” marks a constant over kT/h, about 10¹³ s⁻¹, where this theory fails and no spread is given. A reaction's rate is how fast an unreacted site is converted for good, if that were its only reaction. A product can fall back until its by-product leaves, or until a further step uses it up, which is assumed to take a second. Only the time that a site spends unreacted is counted, so a rate can exceed that step's. The rate includes the wait for a molecule, so it can't exceed the collisions, and methods that all reach that limit may still differ on the barrier. Tunnelling, other conformers and a weakly bound molecule's free gliding are left out, so the spread isn't the whole error. These are single steps on an ideal face, and not rates of growth.", "celsius": [400, 500, 600], "pressures_Pa": {"precursor": 10}}, "surfaces": {"H-terminated Si(110)": {"is": "Si(110), with one H on each top Si atom", "slab's_band_edges_from_the_vacuum_eV": {"r²SCAN+rVV10": {"highest_filled": -5.3, "lowest_empty": -3.23}, "HSE06-D3(BJ)": {"highest_filled": -5.52, "lowest_empty": -3.02}}}, "SiO₂": {"is": "amorphous SiO₂ with 4.1 OH per nm²", "note": "This is one patch of 1.5 nm² of one glass, whose sites differ from each other and from other patches'. It has strained small rings, and hollows about 5 Å deep.", "slab's_band_edges_from_the_vacuum_eV": {"r²SCAN+rVV10": {"highest_filled": -8.15, "lowest_empty": -1.93}, "HSE06-D3(BJ)": {"highest_filled": -9.09, "lowest_empty": -1.75}}}}, "precursor_on_the_clean_surfaces": {"H-terminated Si(110)": {"cell": "1.25 nm², 84 atoms before the gas, 2×2 k-points and 510 eV", "whole_molecule": {"held_by": "no bond or hydrogen bond, going by distances", "shortest_distances_Å": {"its Si to the face's H": 3.03}, "binding_energy_eV": {"r²SCAN+rVV10": -0.22, "rev-vdW-DF2": -0.25, "optB88-vdW": -0.34, "HSE06-D3(BJ)": -0.34, "ωB97M-V": -0.3, "spread": "0.12 eV (55%)"}, "vibrations": "calculated", "desorption": {"log10_rate_constant_per_second": {"r²SCAN+rVV10": ["at once", "at once", "at once"], "rev-vdW-DF2": ["at once", "at once", "at once"], "optB88-vdW": [13.0, 13.2, "at once"], "HSE06-D3(BJ)": [13.0, 13.2, "at once"], "ωB97M-V": ["at once", "at once", "at once"]}}}, "fastest_reaction_by_r²SCAN+rVV10_at_500_C": {"equation": "Si–H* + Si₂H₆ → Si–SiH₃* + SiH₄ (one of its paths)", "sort": "exchange of its SiH₃ with the face's Si–H", "lengths_at_its_top_Å": {"Si–H, parting": 1.88, "Si–Si, parting": 2.45, "H–Si, forming": 1.92, "Si–Si, forming": 2.53}, "barrier_eV": {"r²SCAN+rVV10": 2.34, "rev-vdW-DF2": 2.32, "optB88-vdW": 2.44, "HSE06-D3(BJ)": 2.31, "ωB97M-V": 2.69, "spread": "0.38 eV (16%)"}, "top_eV": {"r²SCAN+rVV10": 2.12, "rev-vdW-DF2": 2.07, "optB88-vdW": 2.1, "HSE06-D3(BJ)": 1.97, "ωB97M-V": 2.39, "spread": "0.42 eV (20%)"}, "reaction_energy_with_the_by_product_in_the_gas_eV": {"r²SCAN+rVV10": -0.2, "rev-vdW-DF2": -0.22, "optB88-vdW": -0.25, "HSE06-D3(BJ)": -0.31, "ωB97M-V": -0.25, "spread": "0.11 eV (55%)"}, "desorption_barrier_of_the_by_product_eV": {"r²SCAN+rVV10": 0.14, "rev-vdW-DF2": 0.17, "optB88-vdW": 0.23, "HSE06-D3(BJ)": 0.23, "ωB97M-V": 0.19, "spread": "0.09 eV (64%)"}, "vibrations": "calculated", "log10_prefactor_per_second_at_500_C": 11.4}, "log10_rate_of_the_fastest_reaction_per_site_per_second": {"r²SCAN+rVV10": [-15.3, -13.2, -11.5], "rev-vdW-DF2": [-14.9, -12.8, -11.2], "optB88-vdW": [-15.2, -13.1, -11.4], "HSE06-D3(BJ)": [-14.2, -12.2, -10.7], "ωB97M-V": [-17.3, -15.0, -13.1], "spread": [3.1, 2.8, 2.4]}, "other_reactions": [{"equation": "Si–H* + Si₂H₆ → Si–SiH₃* + SiH₄ (one of its paths)", "r²SCAN+rVV10": {"top_eV": 2.12, "reaction_energy_with_the_by_product_in_the_gas_eV": -0.2}}, {"equation": "Si₂H₆ → SiH₂(SiH₃)* + H*, opening one of the face's Si–Si bonds", "r²SCAN+rVV10": {"top_eV": 2.28, "reaction_energy_eV": 0.81}, "notes_on_the_results": {"doubts": ["At 500 °C its product mostly falls back."]}}, {"equation": "Si–H* + Si₂H₆ → Si–SiH₂(SiH₃)* + H₂", "r²SCAN+rVV10": {"top_eV": 2.31, "reaction_energy_with_the_by_product_in_the_gas_eV": -0.18}}]}, "SiO₂": {"cell": "1.45 nm², 101 atoms before the gas, 1×1 k-points and 540 eV", "whole_molecule": {"held_by": "1 dihydrogen bond between its H and the face's H", "shortest_distances_Å": {"its H to the face's H": 1.79}, "binding_energy_eV": {"r²SCAN+rVV10": -0.51, "rev-vdW-DF2": -0.51, "optB88-vdW": -0.71, "HSE06-D3(BJ)": -0.66, "ωB97M-V": -0.56, "spread": "0.20 eV (39%)"}, "vibrations": "calculated", "desorption": {"log10_prefactor_per_second_at_500_C": 14.9, "log10_rate_constant_per_second": {"r²SCAN+rVV10": [12.4, 12.7, 13.0], "rev-vdW-DF2": [12.3, 12.7, 12.9], "optB88-vdW": [10.9, 11.4, 11.8], "HSE06-D3(BJ)": [11.2, 11.7, 12.1], "ωB97M-V": [12.0, 12.4, 12.7], "spread": [1.5, 1.3, 1.2]}}}, "fastest_reaction_by_r²SCAN+rVV10_at_500_C": {"equation": "O–H* + Si₂H₆ → O–SiH₂(SiH₃)* + H₂", "sort": "exchange of its H with the face's O–H", "lengths_at_its_top_Å": {"O–H, parting": 1.17, "Si–H, parting": 1.73, "H–H, forming": 1.04, "Si–O, forming": 1.82}, "barrier_eV": {"r²SCAN+rVV10": 1.56, "rev-vdW-DF2": 1.55, "optB88-vdW": 1.6, "HSE06-D3(BJ)": 1.67, "ωB97M-V": 1.83, "spread": "0.28 eV (18%)"}, "top_eV": {"r²SCAN+rVV10": 1.05, "rev-vdW-DF2": 1.04, "optB88-vdW": 0.9, "HSE06-D3(BJ)": 1.01, "ωB97M-V": 1.27, "spread": "0.37 eV (35%)"}, "reaction_energy_with_the_by_product_in_the_gas_eV": {"r²SCAN+rVV10": -0.98, "rev-vdW-DF2": -0.98, "optB88-vdW": -1.22, "HSE06-D3(BJ)": -1.02, "ωB97M-V": -1.03, "spread": "0.24 eV (24%)"}, "desorption_barrier_of_the_by_product_eV": {"r²SCAN+rVV10": 0.04, "rev-vdW-DF2": 0.04, "optB88-vdW": 0.06, "HSE06-D3(BJ)": 0.06, "ωB97M-V": 0.05, "spread": "0.02 eV"}, "vibrations": "calculated", "log10_prefactor_per_second_at_500_C": 10.6}, "log10_rate_of_the_fastest_reaction_per_site_per_second": {"r²SCAN+rVV10": [-7.7, -6.7, -5.9], "rev-vdW-DF2": [-7.6, -6.6, -5.9], "optB88-vdW": [-6.5, -5.7, -5.0], "HSE06-D3(BJ)": [-7.4, -6.4, -5.7], "ωB97M-V": [-9.3, -8.1, -7.2], "spread": [2.8, 2.4, 2.2]}, "other_reactions": [{"equation": "O–H* + Si₂H₆ → O–SiH₃* + SiH₄", "doubts": ["Some of these results are doubtful; see the notes after them."], "r²SCAN+rVV10": {"top_eV": 1.33, "reaction_energy_with_the_by_product_in_the_gas_eV": -1.11}, "notes_on_the_results": {"doubts": ["Its saddle is DFT's version of a proposed path's top, and wasn't joined to the reactants and the product, so a higher one may lie on the way."]}}]}}, "comparison": {"about": "These are calculated steps on ideal slabs, and no forecast of whether or where a film grows, even where the methods agree. A rule that we built on such steps called 22 of 50 published cases of selective deposition rightly (44%), where always saying “no selectivity” gets 25. What follows comes from the same states as the rates above. The precursor's uptake is how often an empty site gains it for at least a second. Where the bound molecule stays that long, every collision is assumed to count, less any that a calculated saddle before that state turns back. Otherwise it's the collisions times the chance of its likeliest reaction that leaves its central atom there. It has a range where a product can fall back or carry that atom off, or where the whole molecule, if it ignored its neighbours, would fill most sites but leaves within a second, as the further step that uses that state up takes a second or no time. Where r²SCAN+rVV10 has a by-product leave within that second, its calculated exit is the further step, and gives no range.", "log10_of_the_precursor's_uptake_on_H-terminated Si(110)_over_that_on_SiO₂": {"r²SCAN+rVV10": [-7.6, -6.5, -5.6], "rev-vdW-DF2": [-7.3, -6.2, -5.3], "optB88-vdW": [-8.7, -7.4, -6.4], "HSE06-D3(BJ)": [-6.8, -5.8, -5.0], "ωB97M-V": [-8.0, -6.8, -5.9], "spread": [1.9, 1.6, 1.4]}, "at_500_C": "By r²SCAN+rVV10, on H-terminated Si(110) the precursor is taken up by reacting (Si–H* + Si₂H₆ → Si–SiH₃* + SiH₄ (one of its paths)), at under 10^-10 s⁻¹. On H-terminated Si(110) every H is taken to stay, but some may leave as H₂ at this temperature, and the uptake at the freed atoms, which is left out, could be far faster and so overturn any lead of the other face's. On SiO₂ the precursor is taken up by reacting (O–H* + Si₂H₆ → O–SiH₂(SiH₃)* + H₂), at about 10^-7 s⁻¹. Its calculated uptake is at least tenfold faster on SiO₂ by all 5 methods. It's under 10^-4 s⁻¹ on both by all 5 methods."}, "run_times": {"about": "Measured hours of all the calculations that this pair draws on, most of which other records share. A card is a GPU.", "programs": ["dft", "dft", "PET-MAD-S 1.6.0", "simple-dftd3 1.7"], "r²SCAN+rVV10": {"core_hours": 241.5}, "rev-vdW-DF2": {"core_hours": 6.78}, "optB88-vdW": {"core_hours": 8.07}, "HSE06-D3(BJ)": {"core_hours": 40.98}, "ωB97M-V": {"core_hours": 162.49, "card_hours": 0.01}, "searches, and other runs": {"core_hours": 124.04, "card_hours": 0.2}}}